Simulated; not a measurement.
{"fragment": "HCO", "formula": "CHO", "face": "Ru(10-11)", "about": "Part of a network of reactions for the thermal atomic layer deposition of Ru on itself. The slab was cut from the crystal at rev-vdW-DF2's lattice (a = 2.711, c = 4.276 Å), and is 6.5 Å thick, with its lowest 50% of atoms held. In rev-vdW-DF2 its surface energy is 10% above that of the lowest face that was tried, (0001). In rev-vdW-DF2's tests of this slab with Cl, CO and an adatom, a finer k-mesh than the energies' moved an energy of adsorption by up to 0.02 eV (1.0%), a wider cell (where the site was the same) by 0.008 eV (0.4%), and more held layers by 0.09 eV (4.8%), where the percentages are of those energies' mean size.", "method": "Plane-wave PAW DFT. rev-vdW-DF2 made the structures and vibrations, from starts that learned potentials proposed, and r²SCAN+rVV10, optB88-vdW and RPBE are single points on those structures. optB88-vdW is close kin to rev-vdW-DF2, so their agreement shows little, and RPBE has no dispersion, so it binds large fragments too weakly. A star marks what is adsorbed. Each fragment is alone in its cell on a clean face, where a film that grows is crowded and rough. Energies are electronic, with no zero-point energy unless they say so. The slab is Ru56, with its lowest 28 atoms held, in a cell of 0.93 nm² by 22.5 Å, with a dipole correction. Its k-mesh is 2×2 shifted for structures and 3×3 for energies, which are extrapolated from a Gaussian smearing of 0.2 eV. Each energy had a search for lower electronic states. rev-vdW-DF2's also tested for a magnet, and the other methods have spin only where it found one. Free molecules and solids were relaxed in rev-vdW-DF2 too, in cells and meshes of their own, and each method has one cutoff for them and the slab. Atoms count as bonded within 1.22 times the sum of their covalent radii plus 0.1 Å, and hollows of different stacking aren't told apart. Wavenumbers are with the slab held still, so by the reduced mass the stretch of a bond to one of its atoms is too low, by up to about half where that atom is much the lighter.", "search": "The learned potential PET-MAD relaxed 40 starts, which were made by docking it at random sites. It then tried 16 changes to the lowest. Another learned potential relaxed 96 more starts. DFT relaxed 5 of the proposed structures.", "known_errors": ["Against 9 binding energies of H, O and small molecules on Ru, Rh and Ir, derived from measurements, the mean absolute error was 0.33 eV (29% of the mean size) in rev-vdW-DF2, 0.49 (43%) in r²SCAN+rVV10, 0.33 (29%) in optB88-vdW and 0.29 (25%) in RPBE. In rev-vdW-DF2, all of them were too strong. RPBE's error is mostly that of NH₃ and two alkanes, which it binds too weakly or not at all. In rev-vdW-DF2, 7 differences between them of over 0.2 eV (0.61 on average) were 25% off, and 100% had the right sign. So rev-vdW-DF2 missed our pass mark (0.2 eV and 25%, with differences under 50% off and 85% right in sign). Trends between faces are barely tested. No measured case had a halogen, a precursor or a large ligand, or was on Mo or a compound.", "A random 75 early fragments were searched again, about three times as hard and from another seed. In rev-vdW-DF2 that found a state over 0.1 eV lower (3% of a mean formation energy) in 6 of them, by at most 0.8 eV. The larger ones among them had had about 50 to 65 starts on PET-MAD, where later ones have 112."], "first_starts_that_became_something_else_on_PET-MAD": {"CO* + H*": 8}, "formation_energy_eV": {"reaction": "CH4(g) + H2O(g) → HCO* + 2.5 H2(g)", "rev-vdW-DF2": 0.56, "r²SCAN+rVV10": 0.62, "optB88-vdW": 0.56, "RPBE": 1.37, "range": "0.81 eV, 104% of their mean size (0.06 eV without RPBE)", "signs": "agree"}, "in_rev-vdW-DF2": {"bonded": "C to 2 Ru; O to 2 Ru", "bonds_to_the_slab_Å": {"C1–Ru(s)": [2.08, 2.09], "O3–Ru(s)": [2.09, 2.11]}, "own_bonds_Å": {"C1–H2": 1.11, "C1–O3": 1.38}, "bader_charge_e": -0.72, "bader_charges_e": {"C1": 0.18, "H2": 0.07, "O3": -0.98}, "work_function_eV": {"clean": 5.2, "with_it": 5.09}, "d_band_centre_of_the_bonded_atoms_when_clean_eV": -1.38, "largest_move_of_a_slab_atom_Å": 0.09, "wavenumbers_cm-1": "245 303 381 391 500 616 951 1165 2888", "poses_and_their_eV_above_it_on_the_structures_mesh": [["C to 2 Ru; O to 2 Ru", 0.0], ["C to 2 Ru; O to 2 Ru", 0.04], ["C to 2 Ru; O to 2 Ru", 0.12], ["C to 2 Ru; O to 2 Ru", 0.24], ["C to 1 Ru; O to 1 Ru", 0.54]], "structure_Å": "C1 0.00 0.00 1.30; H2 0.08 -0.47 2.30; O3 0.01 1.38 1.41; Ru(s) 1.21 -0.81 -0.20; Ru(s) -1.44 -0.87 0.08; Ru(s) 1.23 1.88 -0.24; Ru(s) -1.51 1.90 0.07"}, "run_times": ["a search for a fragment's poses with the learned potential PET-MAD (59 atoms): 141 s on 16 vCPUs (Intel Xeon).", "relaxations with a learned potential, and not DFT (59 atoms): 10 s on one shared H100.", "rev-vdW-DF2 relaxation of a slab, 6 runs (56 to 59 atoms): 27 to 90 s each on 16 vCPUs (AMD EPYC, Intel Xeon).", "rev-vdW-DF2 single point on a slab, with a search for lower electronic states, 3 runs (56 to 59 atoms): 19 to 223 s each on 16 vCPUs (AMD EPYC).", "r²SCAN+rVV10 single point on a slab, with a search for lower electronic states, 2 runs (56 to 59 atoms): 134 to 175 s each on 16 vCPUs (AMD EPYC, Intel Xeon).", "optB88-vdW single point on a slab, with a search for lower electronic states, 2 runs (56 to 59 atoms): 37 to 45 s each on 16 vCPUs (AMD EPYC).", "RPBE single point on a slab, with a search for lower electronic states, 2 runs (56 to 59 atoms): 27 to 65 s each on 16 vCPUs (AMD EPYC, Intel Xeon).", "rev-vdW-DF2 force constants of an adsorbate by finite differences in the DFT code (59 atoms): 567 s on 16 vCPUs (Intel Xeon)."]}